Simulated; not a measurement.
{"formula": "SiC", "space_group": "R3m", "property": "orbital make-up of the electronic states", "method": {"name": "r²SCAN, with Löwdin's projections of the states", "program": "our DFT code", "known_error": "In our tests on 61 crystals, our DFT code and VASP agreed within 0.05 eV on a centre and 1 point on a share nine times in ten, but another choice of orbitals often changes a share by 10 to 60% of itself, and typically moves a centre by 0.1 eV, or by 0.3 for an early metal's d and 0.7 for a metal's p."}, "notes": ["Our DFT code projects the states on free atoms' orbitals, made orthogonal by Löwdin's method, and our own script averages over energy, so counts and shares are approximate.", "A shell's centre is the mean energy of the middle 80% of its filled states, over all its element's atoms, and its marks are the means around their 10% and 90% points. Its count includes its share of the bonds, so a formally empty shell has one too.", "Energies are from the valence-band top, and states are counted down to −17 eV. A shell may have gaps between its marks, so its centre is a mean and needn't be a level. Weight in a distant band can pull a mark far out, and the centre too.", "The shares of the highest filled and the lowest empty state are means over any states that are degenerate with them. Those within 0.3 eV can differ, since a flatter band nearby can outweigh that state.", "The remaining notes are on the crystal's structure and ground state.", "The gap in r²SCAN is typically 20 to 30% too narrow, by our tests."], "caution": "Some of these results are doubtful; see the notes after them.", "structure": {"cell": {"a": 3.079, "c": 60.41}, "sites": [["Si", "3a", 0, 0, 0], ["Si", "3a", 0, 0, 0.0834], ["Si", "3a", 0, 0, 0.2083], ["Si", "3a", 0, 0, 0.2917], ["Si", "3a", 0, 0, 0.4584], ["Si", "3a", 0, 0, 0.5833], ["Si", "3a", 0, 0, 0.7084], ["Si", "3a", 0, 0, 0.8333], ["C", "3a", 0, 0, 0.0312], ["C", "3a", 0, 0, 0.1146], ["C", "3a", 0, 0, 0.2395], ["C", "3a", 0, 0, 0.3229], ["C", "3a", 0, 0, 0.4896], ["C", "3a", 0, 0, 0.6147], ["C", "3a", 0, 0, 0.7397], ["C", "3a", 0, 0, 0.8646]], "relaxed_in": "r²SCAN", "starting_structure": "a measured one from the Crystallography Open Database"}, "values": {"filled_shells": {"Si 3p": {"electrons_per_atom": 2.0, "centre_eV": null, "lower_mark_eV": null, "upper_mark_eV": -1.7}, "C 2p": {"electrons_per_atom": 3.8, "centre_eV": -3.65, "lower_mark_eV": -7.7, "upper_mark_eV": -1.1}}, "shares_within_0.3_eV_of_the_valence_band_top_percent": {"C 2p": 88, "Si 3p": 8, "the rest": 4}, "shares_within_0.3_eV_of_the_conduction_band_bottom_percent": {"Si 3p": 50, "C 2p": 5, "the rest": 44}, "shares_of_the_highest_filled_state_percent": {"C 2p": 91, "Si 3p": 4, "the rest": 4}, "shares_of_the_lowest_empty_state_percent": {"Si 3p": 51, "C 2p": 3, "the rest": 46}}, "ground_state": {"method": "r²SCAN", "program": "our DFT code", "energy_above_hull_meV_per_atom": 0, "magnetic_order": "none"}, "notes_on_the_results": {"notes": ["Part of Si 3p lies far down, among the s bands, which pull its lower mark down to −13.1 eV, and can pull its centre too, which comes out at −6.17 eV, so neither is given as a value.", "The rest of the states lies in shells that aren't named, such as most elements' outer s, or in no orbital, as between the atoms. At the conduction-band bottom it is so large that the named shells are a poor description.", "The remaining notes are on the crystal's structure and ground state.", "One structure of this formula that might lie lower, SiC (a second form in space group R3m, with 98 atoms in its primitive cell), went uncalculated, so the energy above the hull may be too low."]}, "run_times": {"this_property": ["Our DFT code, r²SCAN single point with density of states (16 atoms, 10×10×10 k-mesh, 21×21×21 k-mesh for the density of states): 77 s on 16 vCPUs (AMD EPYC)."]}}